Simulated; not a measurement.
{"formula": "Rb2MoO2S2", "space_group": "C2/c", "property": "band gap", "method": {"name": "HSE06, without phonons or spin–orbit coupling, but for the values that name the coupling", "program": "dft", "known_error": "In our tests on 25 oxides of early transition metals to which it gave 2 to 4 eV, HSE06 missed the measured gap, mostly an edge of absorption, by 0.4 eV on average, and was usually too wide."}, "notes": ["HSE06's band edges were sought on its k-mesh, at points where the ground state's bands lie at or near their edges, and where its own levels pointed to a narrower gap. So a place that symmetry doesn't fix is usually taken from those bands, and is only rough.", "Coordinates of k are in the reciprocal axes of the conventional cell."], "structure": {"cell": {"a": 11.172, "b": 7.351, "c": 9.553, "beta": 118.86}, "sites": [["Rb", "8f", 0.2008, 0.0574, 0.3362], ["Mo", "4e", 0, 0.578, 0.25], ["O", "8f", 0.1474, 0.4446, 0.3231], ["S", "8f", 0.0139, 0.2442, 0.9453]], "relaxed_in": "r²SCAN+rVV10", "starting_structure": "a calculated one from the Materials Project"}, "values": {"band_gap_eV": 2.91, "gap_type": "indirect", "valence_top_at": "Γ", "conduction_bottom_at": "zone-boundary point k = (0.5, 0.5, 0)", "least_direct_gap_eV": 3.15, "least_direct_gap_at": "near k = (0, 0.76, 0)", "band_gap_with_spin_orbit_eV": 2.9}, "ground_state": {"method": "r²SCAN+rVV10", "program": "dft", "energy_above_hull_meV_per_atom": 0, "band_gap_eV": 2.31, "magnetic_order": "none"}, "notes_on_the_results": {"notes": ["The gap with spin–orbit coupling is HSE06's, less the 0.01 eV that the coupling takes from the gap in r²SCAN on this structure."]}, "run_times": {"this_property": ["HSE06 single point with band energies (14 atoms, 36 k-points, bands at 5 k-points): 25 s on 16 vCPUs (AMD EPYC).", "r²SCAN single point (14 atoms, 36 k-points): 11 s on 4 vCPUs (AMD EPYC).", "r²SCAN single point (14 atoms, 128 k-points): 9 s on 16 vCPUs (AMD EPYC).", "r²SCAN single point with band energies (14 atoms, 36 k-points, bands at 48 k-points): 8 s on 16 vCPUs (AMD EPYC).", "r²SCAN single point with band energies, 2 runs (14 atoms, 36 k-points): 14 s (bands at 15 k-points) and 19 s (bands at 34 k-points) on 4 vCPUs (AMD EPYC).", "r²SCAN+SOC single point with band energies (14 atoms, 36 k-points, with a search for the band edges over many further k-points): 14 s on 16 vCPUs (AMD EPYC).", "Together these used 18 vCPU-minutes.", "Of these, the runs added for a study of the band edges with spin–orbit coupling (methods run: r²SCAN, r²SCAN+SOC) used 11 vCPU-minutes.", "A calculation may also rest on runs that weren't added for it."]}}